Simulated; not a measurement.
{"formula": "BaSn2S5", "space_group": "Pccn", "property": "electric field gradients and quadrupole couplings", "method": {"name": "r²SCAN+rVV10", "program": "dft", "known_error": "In our tests on 74 crystals, 83 quadrupole couplings of various elements lay typically 10% from the measured ones, and within 25% four times in five, though small ones can be far off."}, "notes": ["The gradients are for atoms at rest. Vzz is the tensor's principal value of largest size. A coupling is the size of eQVzz/h, for the isotope's tabulated quadrupole moment Q (Stone, IAEA, INDC(NDS)-0833, 2021). A site's number counts its element's sites in the structure's order.", "Spin–orbit coupling is left out, which can move the gradients at and beside Sn. In our tests it moved some heavy elements' by next to nothing, and Bi's in Bi₂Se₃ by over half.", "The remaining notes are on the crystal's structure and ground state.", "The gap in r²SCAN+rVV10 is typically 20 to 30% too narrow, by our tests."], "caution": "Some of these results are doubtful; see the notes after them.", "values": {"sites": {"Ba": {"Vzz_1e21_V_per_m2": 6.19, "asymmetry": 0.32, "isotope": "137Ba", "quadrupole_coupling_size_MHz": 35.3, "highest_NQR_line_MHz": 18.0}, "Sn": {"Vzz_1e21_V_per_m2": 2.59, "asymmetry": 0.23}, "S1": {"Vzz_1e21_V_per_m2": -14.0, "asymmetry": 0.74, "Vzz_axis": "along a", "isotope": "33S", "quadrupole_coupling_size_MHz": 23.5, "highest_NQR_line_MHz": 12.7}, "S2": {"Vzz_1e21_V_per_m2": -11.1, "asymmetry": 0.95, "Vzz_axis": "at 86° to its shortest bond (to Sn)", "isotope": "33S", "quadrupole_coupling_size_MHz": 18.6, "highest_NQR_line_MHz": 10.6}, "S3": {"Vzz_1e21_V_per_m2": 10.8, "asymmetry": 0.91, "Vzz_axis": "at 27° to its shortest bond (to Sn)", "isotope": "33S", "quadrupole_coupling_size_MHz": 18.1, "highest_NQR_line_MHz": 10.2}}}, "structure": {"cell": {"a": 6.673, "b": 10.693, "c": 11.352}, "sites": [["Ba", "4c", 0.25, 0.25, 0.1979], ["Sn", "8e", 0.2463, 0.5597, 0.4716], ["S", "4d", 0.25, 0.75, 0.3438], ["S", "8e", 0.0499, 0.5287, 0.6505], ["S", "8e", 0.0708, 0.1357, 0.4364]], "relaxed_in": "r²SCAN+rVV10", "starting_structure": "a measured one from the Crystallography Open Database"}, "ground_state": {"method": "r²SCAN+rVV10", "program": "dft", "energy_above_hull_meV_per_atom": 6, "magnetic_order": "none"}, "notes_on_the_results": {"notes": ["By Löwdin's projections, S1's p orbital along the axis of Vzz holds 1.76 electrons, and the two across it 1.42 each on average; S2's p orbital along the axis of Vzz holds 1.75 electrons, and the two across it 1.45 each on average; S3's p orbital along the axis of Vzz holds 1.36 electrons, and the two across it 1.65 each on average. These counts move charge from anions to cations, so they compare only between sites with like neighbours, and to about 0.03 electron. In our tests such counts followed large changes of a gradient, but not always those of about 10%.", "Where the asymmetry is near 1, Vzz's sign and axis say little."]}, "run_times": {"this_property": ["r²SCAN+rVV10 single point with electric field gradients (32 atoms, 54 k-points): 21 s on 16 vCPUs (AMD EPYC).", "r²SCAN+rVV10 single point (32 atoms, 54 k-points): 34 s on 16 vCPUs (AMD EPYC).", "Together these used 15 vCPU-minutes."]}}